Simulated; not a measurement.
{"series": "Scattering at the faces of Rh (fcc), with one adsorbed Al in the cell", "what_changes": "the face", "about": "These values are gathered from the members' own records, and the series may have further members that aren't given here. A pair of members is compared in the methods that have both. The methods disagree on it if two put it in opposite orders, each by more than any stated margin, and it's otherwise too close to tell if one is within that margin. Signs are counted likewise. A percentage is null where the mean size is within the margin. Agreement between methods doesn't show that they're right.", "quantities": [{"quantity": "the defect's cross-section, in Å²", "methods_and_checks": ["Plane-wave PAW DFT in the DFT code gave the probabilities with which the face reflects each Bloch state at the Fermi level of a half-infinite crystal into each other one. Boltzmann's equation then gave what that costs a current along the face, with the crystal's own band velocities and one mean free path for all states. Nothing is fitted. Structures were relaxed in r²SCAN (with rVV10 under a sheet), in cells about 1 nm wide, but for steps and ordered layers. A learned potential first relaxed any defects and roughness, and annealed or melted any cover that was laid at random, which may have ordered. All methods share those structures. Faces and their endings were chosen by their geometry, and not by their energies. drift_lost is 0 for a face that keeps every electron's velocity along it, and 1 for a diffuse one, and it passes 1 where electrons are turned back. One minus it is the specularity that gives a thick film the same resistivity under Fuchs' boundary condition on this crystal's own Fermi surface. That isn't the one that the free-electron formula would fit, nor the share that keeps its wavevector. The added resistivity times the thickness is for one such face on a film that is much thicker than the mean free path, and doesn't depend on that path. Both are means over the current's directions in the face, unless one is named. A point defect's cross-section is the rise in drift_lost over the flat bare face's, times the area for each defect. The atoms are frozen. Left out are roughness on scales beyond the cell, any conduction by surface states or by a covering layer itself, collisions while an electron lingers at the face, and a thin film's own quantised bands. This method missed its lab check. The main method differed from 14 measured rises in resistivity of thin single-crystal films, of 6 elemental metals, by a factor of 1.8 on average (all too low), with a guessed roughness or cover and the other face diffuse. In the one magnet it was over fourfold too low. It differed from 12 measured effects of covering or roughening a face by a factor of 2.0 on average, and on differences between one metal's covers did hardly better than predicting none. Nearly all of those measurements are from one laboratory. No compound has a firm check. Earlier calculations of scattering at faces missed too. For adsorbates in eight small cells, a cutoff of 570 eV, a thicker slab and a denser self-consistent mesh each moved drift_lost by at most 1.5%, four times the summed k-points by at most 3% (but one bare face's by 7%), and a deeper and finer relaxation by at most 6%. Cells 1.5 times as wide moved it by at most 3% for four rough faces and by +13% for an oxidised one, and raised four lone adsorbates' cross-sections by 0 to 23%. A smearing of 0.2 eV can itself change a face's reflections. Quantum wave packets, in tight-binding models fitted to DFT, were run on wide unrelaxed films 4 to 10 nm thick, with a lifetime of 15 fs. Their rise over the bulk's resistivity was the following multiple of this model's for the same finite film: 1.07 to 1.4 for rough Cu(111) and Cu(100), 1.4 to 1.6 for rough Rh(111), 1.6 to 2.4 for rough Mo(100), 0.8 to 0.9 for flat Cu(111), 1.2 to 1.3 for flat Rh(111), and 1.6 to 1.9 for flat Mo(100). On flat Cu(100) they gave a rise of 2 to 4%, where this model gives under 0.5%."], "members": [{"member": "Rh(111)", "note": "It has one in each 100 Å².", "r²SCAN": 10.0, "PBEsol": 9.7, "LAK": 10.6}, {"member": "Rh(100)", "note": "It has one in each 116 Å².", "r²SCAN": 8.7, "PBEsol": 9.5, "LAK": 7.9}], "agreement": {"margin": 1.5, "all methods": {"on_each_member's_sign": {"agree": 2, "disagree": 0}, "on_each_pair's_order": {"agree": 0, "disagree": 0, "too_close_to_tell": 1}}, "PBEsol against r²SCAN": {"on_each_member's_sign": {"agree": 2, "disagree": 0}, "on_each_pair's_order": {"agree": 0, "disagree": 0, "too_close_to_tell": 1}, "mean_difference": 0.25, "mean_absolute_difference_as_percent_of_the_mean_size": 5.9, "mean_absolute_difference_in_changes_between_members_as_percent_of_their_mean_size": null}, "LAK against r²SCAN": {"on_each_member's_sign": {"agree": 2, "disagree": 0}, "on_each_pair's_order": {"agree": 0, "disagree": 0, "too_close_to_tell": 1}, "mean_difference": -0.1, "mean_absolute_difference_as_percent_of_the_mean_size": 7.5, "mean_absolute_difference_in_changes_between_members_as_percent_of_their_mean_size": null}}}, {"quantity": "the rise in resistivity times thickness for one defect on each nm², in µΩ cm nm", "methods_and_checks": ["Plane-wave PAW DFT in the DFT code gave the probabilities with which the face reflects each Bloch state at the Fermi level of a half-infinite crystal into each other one. Boltzmann's equation then gave what that costs a current along the face, with the crystal's own band velocities and one mean free path for all states. Nothing is fitted. Structures were relaxed in r²SCAN (with rVV10 under a sheet), in cells about 1 nm wide, but for steps and ordered layers. A learned potential first relaxed any defects and roughness, and annealed or melted any cover that was laid at random, which may have ordered. All methods share those structures. Faces and their endings were chosen by their geometry, and not by their energies. drift_lost is 0 for a face that keeps every electron's velocity along it, and 1 for a diffuse one, and it passes 1 where electrons are turned back. One minus it is the specularity that gives a thick film the same resistivity under Fuchs' boundary condition on this crystal's own Fermi surface. That isn't the one that the free-electron formula would fit, nor the share that keeps its wavevector. The added resistivity times the thickness is for one such face on a film that is much thicker than the mean free path, and doesn't depend on that path. Both are means over the current's directions in the face, unless one is named. A point defect's cross-section is the rise in drift_lost over the flat bare face's, times the area for each defect. The atoms are frozen. Left out are roughness on scales beyond the cell, any conduction by surface states or by a covering layer itself, collisions while an electron lingers at the face, and a thin film's own quantised bands. This method missed its lab check. The main method differed from 14 measured rises in resistivity of thin single-crystal films, of 6 elemental metals, by a factor of 1.8 on average (all too low), with a guessed roughness or cover and the other face diffuse. In the one magnet it was over fourfold too low. It differed from 12 measured effects of covering or roughening a face by a factor of 2.0 on average, and on differences between one metal's covers did hardly better than predicting none. Nearly all of those measurements are from one laboratory. No compound has a firm check. Earlier calculations of scattering at faces missed too. For adsorbates in eight small cells, a cutoff of 570 eV, a thicker slab and a denser self-consistent mesh each moved drift_lost by at most 1.5%, four times the summed k-points by at most 3% (but one bare face's by 7%), and a deeper and finer relaxation by at most 6%. Cells 1.5 times as wide moved it by at most 3% for four rough faces and by +13% for an oxidised one, and raised four lone adsorbates' cross-sections by 0 to 23%. A smearing of 0.2 eV can itself change a face's reflections. Quantum wave packets, in tight-binding models fitted to DFT, were run on wide unrelaxed films 4 to 10 nm thick, with a lifetime of 15 fs. Their rise over the bulk's resistivity was the following multiple of this model's for the same finite film: 1.07 to 1.4 for rough Cu(111) and Cu(100), 1.4 to 1.6 for rough Rh(111), 1.6 to 2.4 for rough Mo(100), 0.8 to 0.9 for flat Cu(111), 1.2 to 1.3 for flat Rh(111), and 1.6 to 1.9 for flat Mo(100). On flat Cu(100) they gave a rise of 2 to 4%, where this model gives under 0.5%."], "members": [{"member": "Rh(111)", "note": "It has one in each 100 Å².", "r²SCAN": 0.52, "PBEsol": 0.51, "LAK": 0.55}, {"member": "Rh(100)", "note": "It has one in each 116 Å².", "r²SCAN": 0.58, "PBEsol": 0.64, "LAK": 0.52}], "agreement": {"margin": 0.2, "all methods": {"on_each_member's_sign": {"agree": 2, "disagree": 0}, "on_each_pair's_order": {"agree": 0, "disagree": 0, "too_close_to_tell": 1}}, "PBEsol against r²SCAN": {"on_each_member's_sign": {"agree": 2, "disagree": 0}, "on_each_pair's_order": {"agree": 0, "disagree": 0, "too_close_to_tell": 1}, "mean_difference": 0.025, "mean_absolute_difference_as_percent_of_the_mean_size": 6.4, "mean_absolute_difference_in_changes_between_members_as_percent_of_their_mean_size": null}, "LAK against r²SCAN": {"on_each_member's_sign": {"agree": 2, "disagree": 0}, "on_each_pair's_order": {"agree": 0, "disagree": 0, "too_close_to_tell": 1}, "mean_difference": -0.015, "mean_absolute_difference_as_percent_of_the_mean_size": 8.2, "mean_absolute_difference_in_changes_between_members_as_percent_of_their_mean_size": null}}}]}